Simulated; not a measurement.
{"formula": "BaErCuS3", "space_group": "Cmcm", "property": "dielectric response", "method": {"name": "r²SCAN perturbation theory, at 0 K", "program": "our DFT code", "known_error": "In our tests against measurements, in r²SCAN, electronic permittivities over 5, in transition metals' compounds, were typically 16% too high (12 crystals), and static ones under 20 in those compounds were 13% off (10, mostly measured at room temperature), but no tested crystal had 4f in the core without being an oxide."}, "notes": ["In our tests on crystals that have gaps under 1.5 eV and no Pb or Bi, the electronic permittivity was up to 40% off.", "Our six compounds of Cu had electronic permittivities 15 to 38% too high.", "The indices and the reflectance, at normal incidence, hold well below the gap and above the vibrations, and the polarisability is by Clausius and Mossotti's relation. A single permittivity is a mean over directions, and the single index and the reflectance follow from the mean electronic permittivity. The principal indices are listed lowest first, and the birefringence is their spread.", "Tensors have x along a and y in the plane of a and b, and a Born tensor is that of the atom at its site's listed position, with a row for each direction of the field. An element's sites are numbered in the structure's order.", "The listed frequencies are harmonic, at Γ and transverse, with each degenerate set given once. Stability away from Γ wasn't calculated.", "The remaining notes are on the crystal's structure and ground state.", "Er is calculated as trivalent, with its 4f electrons held in the core, so their moment and levels are left out. Its PAW file is pslibrary's, regenerated with an added f projector that was set by agreement with VASP.", "r²SCAN puts Cu's and Ag's filled d levels too high, so such a compound's gap is typically 0.6 to 1.1 eV too narrow, and can close."], "caution": "Some of these results are doubtful; see the notes after them.", "values": {"static_permittivity": 14.2, "electronic_permittivity": 6.06, "ionic_permittivity": 8.16, "refractive_index": 2.46, "principal_refractive_indices": [2.36, 2.507, 2.513], "birefringence": 0.153, "reflectance_below_the_gap": 0.178, "electronic_polarisability_Å3_per_formula_unit": 20.5, "static_permittivity_tensor": [[14.5, 0, 0], [0, 12.4, 0], [0, 0, 15.8]], "electronic_permittivity_tensor": [[6.32, 0, 0], [0, 5.57, 0], [0, 0, 6.29]], "born_charges_e": [{"site": "Ba", "mean": 2.93, "tensor": [[2.58, 0, 0], [0, 3.68, 0], [0, 0, 2.53]]}, {"site": "Er", "mean": 3.76, "tensor": [[4.36, 0, 0], [0, 2.34, 0.23], [0, 0.41, 4.57]]}, {"site": "Cu", "mean": 0.33, "tensor": [[0.41, 0, 0], [0, 0.27, 0], [0, 0, 0.3]]}, {"site": "S1", "mean": -2.29, "tensor": [[-1.97, 0, 0], [0, -1.84, 0], [0, 0, -3.06]]}, {"site": "S2", "mean": -2.36, "tensor": [[-2.69, 0, 0], [0, -2.23, 0.27], [0, 0.4, -2.17]]}], "infrared_active_frequencies_cm-1": [58, 79, 88, 96, 105, 112, 117, 132, 184, 199, 227, 237, 237, 259, 277, 286], "permittivity_that_each_adds": [0.57, 0.07, 0.11, 0.24, 0.19, 0.66, 1.12, 0.0, 2.53, 1.16, 0.95, 0.4, 0.03, 0.0, 0.0, 0.14], "other_optical_frequencies_cm-1": [64, 65, 72, 76, 89, 110, 111, 186, 212, 214, 225, 233, 235, 263, 269, 294, 323], "highest_polar_longitudinal_frequency_cm-1": 315}, "structure": {"cell": {"a": 3.984, "b": 13.522, "c": 10.139}, "sites": [["Ba", "4c", 0, 0.256, 0.25], ["Er", "4a", 0, 0, 0], ["Cu", "4c", 0, 0.5322, 0.25], ["S", "4c", 0, 0.9351, 0.25], ["S", "8f", 0, 0.3696, 0.562]], "relaxed_in": "r²SCAN", "starting_structure": "a calculated one from the Materials Project"}, "ground_state": {"method": "r²SCAN", "program": "our DFT code", "energy_above_hull_meV_per_atom": 0, "magnetic_order_without_4f_moments": "none"}, "notes_on_the_results": {"notes": ["The k-mesh may be coarse for the vibrations. It wasn't refined further, since a small error in their forces would change the static permittivity by under 4%.", "Of the 8.16 that the ions add to the mean permittivity, 2.53 comes from the vibration at 184 cm⁻¹ (kinetic energy 80% S and 14% Er), 1.16 from that at 199 cm⁻¹ (78% S and 15% Er) and 1.12 from that at 117 cm⁻¹ (69% Ba and 20% Er). The lowest vibration that adds 0.1 or more is at 58 cm⁻¹ (46% Ba, 39% Er and 11% S), and adds 0.57. The polar vibrations' mean frequency, weighted by what each adds and taken over inverse squares, is 127 cm⁻¹.", "The lowest optical vibration's kinetic energy is 46% Ba, 39% Er and 11% S, and the highest one's 100% S.", "The structure's symmetry forbids piezoelectricity.", "The remaining notes are on the crystal's structure and ground state.", "Learned potentials relaxed some other structures of this formula and put them higher, and DFT didn't calculate them, so one may still be lower."]}, "run_times": {"this_property": ["Our DFT code, r²SCAN DFPT Γ-point phonons, permittivity and Born charges with their ground state (12 atoms, 81 k-points, 160-point k-mesh for the field's response in a reduced basis, 336-point k-mesh for the sum of the electric susceptibility): 7.0 min on 16 vCPUs (AMD EPYC)."]}}